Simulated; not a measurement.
{"formula": "LiHgPO4", "space_group": "P-42_1m", "property": "lattice thermal conductivity", "of": {"temperature_K": 300}, "method": {"name": "the phonons' Boltzmann equation with three-phonon, four-phonon and isotope scattering, and wave-like tunnelling between branches, on forces from r²SCAN+rVV10", "program": "The DFT code, phono3py 4.13 and FourPhonon 1.3, with our own scripts for the force constants", "known_error": "In our test of r²SCAN near 300 K on 44 crystals that are bonded in three dimensions, it lay typically 13% above single crystals' measured values and 50% above polycrystals', and one in ten was off by a factor of 2."}, "notes": ["The conductivity is a mean over directions, for the perfect lattice as it is at 0 K, whether or not that survives to this temperature.", "The force constants were fitted to the forces in 100 randomly displaced supercells, with Born charges found by perturbation theory with r²SCAN.", "The strongest bonds set the cubic forces' share, which says little of a loosely held atom.", "The carriers' medians are weighted by the heat that each mode carries, and that of the free path needn't be the product of the other two. These medians follow whichever modes still carry the heat, so more scattering can raise them.", "The carriers' speed along a direction is only its part that way, and the figures that name no direction are of the mean.", "Branches are counted from the lowest at each wavevector.", "The phonons' mesh has 605 wavevectors, and a listed mode's share of the heat is that of all its equivalent wavevectors together. The modes nearest Γ also stand for the longer waves that the mesh misses, so their shares, and those of the lowest frequencies, depend on the mesh.", "Tunnelling between branches is in the conductivity, and is left out of the shares of the heat and of the medians.", "An element's sites are numbered in the order in which the structure lists them.", "Wavevectors q are in the reciprocal axes of the conventional cell.", "The values leave out spin–orbit coupling.", "The remaining notes are on the crystal's structure and ground state.", "The gap in r²SCAN+rVV10 is typically 20 to 30% too narrow, by our tests."], "structure": {"cell": {"a": 4.599, "c": 7.983}, "sites": [["Li", "2a", 0, 0, 0], ["Hg", "2c", 0, 0.5, 0.3357], ["P", "2c", 0, 0.5, 0.7618], ["O", "4e", 0.1837, 0.6837, 0.6379], ["O", "4e", 0.3068, 0.8068, 0.1276]], "relaxed_in": "r²SCAN+rVV10", "starting_structure": "a measured one from the Crystallography Open Database"}, "values": {"conductivity_W_per_m_K": 4.4, "conductivity_by_axis_W_per_m_K": {"a": 5.6, "b": 5.6, "c": 1.9}, "isotopically_pure_conductivity_W_per_m_K": 4.4, "conductivity_in_100_nm_grains_W_per_m_K": 3.2, "conductivity_by_axis_within_one_100_nm_grain_W_per_m_K": {"a": 4.2, "b": 4.2, "c": 1.1}, "frequency_below_which_heat_is_carried_in_100_nm_grains_cm-1": {"50%": 73, "90%": 203}, "percent_of_heat_by_the_lowest_three_branches_in_100_nm_grains": 45, "lattice_thermal_diffusivity_mm2_per_s": 1.9, "isochoric_heat_capacity_MJ_per_m3_K": 2.36, "heat_carriers": {"median_free_path_nm": 17, "median_speed_km_per_s": 2.2, "median_lifetime_ps": 9.2, "percent_of_heat_capacity_that_carries_half_the_heat": 1.8}, "heat_carriers_along_the_best_direction": {"median_speed_km_per_s": 2.1, "median_lifetime_ps": 7.6, "percent_of_heat_capacity_that_carries_half_the_heat": 1.3}, "heat_carriers_along_the_worst_direction": {"median_speed_km_per_s": 1.4, "median_lifetime_ps": 44, "percent_of_heat_capacity_that_carries_half_the_heat": 0.1}, "frequency_below_which_heat_is_carried_cm-1": {"50%": 50, "90%": 142}, "percent_of_heat_by_frequency_cm-1": {"0 to 50": 51, "50 to 100": 27, "100 to 150": 12, "150 to 200": 2, "200 to 250": 1, "250 to 300": 0, "300 to 350": 1, "350 to 400": 3, "over 400": 2}, "percent_of_heat_by_branch": {"1": 25, "2": 21, "3": 13, "4": 2, "5": 13, "6": 9, "7 to 42": 18}, "modes_that_carry_the_most_heat": [{"branch": 1, "at": "q = (1/11, 0, 0)", "equivalent_wavevectors": 4, "frequency_cm-1": 14, "speed_km_per_s": 2.2, "lifetime_ps": 130, "percent_of_heat": 4.2}, {"branch": 3, "at": "q = (1/11, 0, 0)", "equivalent_wavevectors": 4, "frequency_cm-1": 32, "speed_km_per_s": 4.2, "lifetime_ps": 35, "percent_of_heat": 4.1}, {"branch": 2, "at": "q = (1/11, 0, 1/5)", "equivalent_wavevectors": 8, "frequency_cm-1": 27, "speed_km_per_s": 2.5, "lifetime_ps": 34, "percent_of_heat": 2.9}, {"branch": 2, "at": "q = (1/11, 0, 0)", "equivalent_wavevectors": 4, "frequency_cm-1": 21, "speed_km_per_s": 3.0, "lifetime_ps": 48, "percent_of_heat": 2.7}, {"branch": 3, "at": "q = (1/11, 0, 1/5)", "equivalent_wavevectors": 8, "frequency_cm-1": 43, "speed_km_per_s": 3.0, "lifetime_ps": 20, "percent_of_heat": 2.5}, {"branch": 1, "at": "q = (1/11, 0, 1/5)", "equivalent_wavevectors": 8, "frequency_cm-1": 21, "speed_km_per_s": 1.8, "lifetime_ps": 56, "percent_of_heat": 2.5}, {"branch": 3, "at": "q = (0, 0, 1/5)", "equivalent_wavevectors": 2, "frequency_cm-1": 32, "speed_km_per_s": 3.5, "lifetime_ps": 44, "percent_of_heat": 2.4}, {"branch": 2, "at": "q = (2/11, 1/11, 1/5)", "equivalent_wavevectors": 16, "frequency_cm-1": 37, "speed_km_per_s": 2.5, "lifetime_ps": 20, "percent_of_heat": 2.4}], "heat_capacity_weighted_anharmonic_linewidth_percent_of_frequency": 2.4, "cubic_forces_at_classical_thermal_displacements_percent_of_harmonic": 15, "four_phonon_percent_of_heat_carrying_phonons_scattering": 15, "tunnelling_percent_of_conductivity": 7}, "ground_state": {"method": "r²SCAN+rVV10", "program": "dft", "energy_above_hull_meV_per_atom": 0, "magnetic_order": "none"}, "notes_on_the_results": {"notes": ["The conductivity would be 20% higher without four-phonon scattering, and 1% lower in the relaxation-time approximation.", "Our own correction for the longest sound waves, which phono3py's mesh samples poorly, gives 11% of the conductivity.", "The grains' walls are taken to scatter every phonon. The conductivity in grains includes 0.32 W/(m K) of tunnelling, which was calculated again with the walls' scattering added to the modes' widths. The values by axis within one grain include tunnelling.", "Tunnelling isn't calculated again for the mean values without four-phonon scattering and with one isotope of each element, but is held at 0.32 W/(m K).", "By the fitted force constants, the lowest optical mode at Γ is 54 cm⁻¹, moving the atoms mostly perpendicular to c, with 90% of its kinetic energy on Hg; and the lowest mode of the waves that double the cell, at Z, is 32 cm⁻¹, moving the atoms mostly perpendicular to c, with 74% of its kinetic energy on Hg and 15% on O (10% on O2). Under 40 cm⁻¹ the fit can be off by tens of cm⁻¹, and can hide a weak instability. A mode can be low because its atoms are heavy, so these shares needn't show which atom is held most loosely.", "A separate calculation of its harmonic spectrum, by frozen waves, found no imaginary mode at its own wavevectors."]}, "run_times": {"this_property": ["Drawing of randomly displaced supercells: 2 s on 4 vCPUs (AMD EPYC).", "r²SCAN+rVV10 single point, 26 runs: from 12 s (56 atoms, 4 k-points) to 18 s (42 atoms, 2×2×2 k-mesh) on 4 vCPUs (AMD EPYC), summing to 6.3 min.", "r²SCAN+rVV10 single point, 78 runs: from 5 s (42 atoms, 9 k-points) to 14 s (70 atoms, 2×2×2 k-mesh) on 16 vCPUs (AMD EPYC), summing to 13 min.", "r²SCAN DFPT permittivity and Born charges with their ground state (14 atoms, 75 k-points, further k-points of its own for the field's response): 14 s on 16 vCPUs (AMD EPYC).", "phono3py and FourPhonon, phonon Boltzmann transport with three-phonon scattering and randomly sampled four-phonon processes, after a fit of force constants to given forces (14 atoms, 605 three-phonon q-points): 4.0 min on 16 vCPUs (AMD EPYC).", "Together these used 4.9 vCPU-hours."]}}